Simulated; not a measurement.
{"formula": "Na2ZnS2", "space_group": "P2_1/c", "property": "orbital make-up of the electronic states", "method": {"name": "r²SCAN, with Löwdin's projections of the states", "program": "our DFT code", "known_error": "In our tests on 61 crystals, our DFT code and VASP agreed within 0.05 eV on a centre and 1 point on a share nine times in ten, but another choice of orbitals often changes a share by 10 to 60% of itself, and typically moves a centre by 0.1 eV, or by 0.3 for an early metal's d and 0.7 for a metal's p."}, "notes": ["Our DFT code projects the states on free atoms' orbitals, made orthogonal by Löwdin's method, and our own script averages over energy, so counts and shares are approximate.", "A shell's centre is the mean energy of the middle 80% of its filled states, over all its element's atoms, and its marks are the means around their 10% and 90% points. Its count includes its share of the bonds, so a formally empty shell has one too.", "In our tests against measurement (in arXiv:1505.05245 and arXiv:2007.11150), r²SCAN put the d states of Zn and Cd 1.6 to 3.2 eV too high.", "Energies are from the valence-band top, and states are counted down to −17 eV. A shell may have gaps between its marks, so its centre is a mean and needn't be a level. Weight in a distant band can pull a mark far out, and the centre too.", "The shares of the highest filled and the lowest empty state are means over any states that are degenerate with them. Those within 0.3 eV can differ, since a flatter band nearby can outweigh that state.", "The remaining notes are on the crystal's structure and ground state.", "The gap in r²SCAN is typically 20 to 30% too narrow, by our tests."], "caution": "Some of these results are doubtful; see the notes after them.", "structure": {"cell": {"a": 8.817, "b": 7.032, "c": 6.821, "beta": 93.89}, "sites": [["Na", "4e", 0.0508, 0.2365, 0.0114], ["Na", "4e", 0.3232, 0.6718, 0.9516], ["Zn", "4e", 0.3718, 0.0954, 0.8457], ["S", "4e", 0.146, 0.543, 0.2477], ["S", "4e", 0.4123, 0.1116, 0.1956]], "relaxed_in": "r²SCAN", "starting_structure": "a calculated one from the Alexandria database"}, "values": {"filled_shells": {"Zn 3d": {"electrons_per_atom": 10.0, "centre_eV": -5.95, "lower_mark_eV": -6.2, "upper_mark_eV": -5.3}, "S 3p": {"electrons_per_atom": 5.3, "centre_eV": -1.49, "lower_mark_eV": -4.1, "upper_mark_eV": -0.3}}, "shares_within_0.3_eV_of_the_valence_band_top_percent": {"S 3p": 94, "Zn 3d": 4, "the rest": 2}, "shares_within_0.3_eV_of_the_conduction_band_bottom_percent": {"S 3p": 9, "the rest": 91}, "shares_of_the_highest_filled_state_percent": {"S 3p": 94, "Zn 3d": 5, "the rest": 1}, "shares_of_the_lowest_empty_state_percent": {"S 3p": 4, "the rest": 96}}, "ground_state": {"method": "r²SCAN", "program": "our DFT code", "energy_above_hull_meV_per_atom": 5, "magnetic_order": "none"}, "notes_on_the_results": {"notes": ["The rest of the states lies in shells that aren't named, such as most elements' outer s, or in no orbital, as between the atoms. At the conduction-band bottom it is so large that the named shells are a poor description. Most metals' empty p shells aren't projected on, so their neighbours' counts and shares take in part of that weight."]}, "run_times": {"this_property": ["Our DFT code, r²SCAN single point with density of states (20 atoms, 48 k-points, 448-point k-mesh for the density of states): 47 s on 16 vCPUs (Intel Xeon)."]}}